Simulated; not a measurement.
{"film": "amorphous In–Zn oxide (In:Zn = 1:2)", "defect": "an added O₂ molecule", "series": "O₂ molecules in amorphous In–Zn oxide (In:Zn = 1:2), from site to site", "method": "Plane-wave PAW DFT in our DFT code, at the one k-point (¼, ¼, ¼) and at the film's own fixed lattice. r²SCAN found the structures, with the middle of a smooth cutoff at 330 eV in the searches and then at 540 eV. HSE06, DD-PBE0 and HISS are single points at those structures, at 510 eV. DD-PBE0 has 1/ε∞ = 0.249 of exact exchange, by the film's calculated ε∞, and HISS is a double range-separated hybrid. An even number of electrons was relaxed without spin, and then tested for a lower magnetic state in r²SCAN, but not in the hybrids. \"HSE06, relaxed\" is no single point, but has each structure converged again in HSE06. At each charge DFT relaxed starting structures about the site. Where a first round of those gave a form of the wanted sort, with an even number of electrons, a learned potential proposed more. The lowest form of that sort was taken, which needn't be the lowest in the cell. Where hops were searched, it then settled, step by step, into any lower minimum that it reaches with its charge kept, either over less than 0.2 eV or, if that minimum is no hop away, by a way no higher than its lowest hop. The film wasn't annealed about it. The two added O stay bonded: as a molecule at 0, a superoxide at −1 and a peroxide at −2. Unlike other even forms, the molecule was relaxed with spin, as a triplet, and has to keep at least 1.4 of its spin of 2 on its own atoms. Two separate added O may lie lower, and so may the charge −4, as two oxide ions. The first starts lay within about 3.5 Å of the chosen O, and were followed wherever they relaxed to. No dispersion correction was added, which would lower a molecule's energy in the film. Its turning and rattling are treated as harmonic vibrations, which is crude in a wide void. A formation energy has the Fermi level at the same method's conduction edge, counts O from ½O₂ at rest, and has Kumagai and Oba's correction for a charge's images. A level (q/q′) is the Fermi level at which those charges' lowest forms tie. Unless they say otherwise, levels are counted from the same method's conduction edge in the perfect cell, with its atoms at rest, so a positive one is in the band. The valence edge is that cell's highest filled level, and a level under it means that the holes would rather be in the band. Two charges' forms may lie at different places, and what is calculated from both then includes the energy of that move. The edges are from a 2×2×2 mesh through Γ. Electrons that spread over more than a quarter of the atoms are the band's, and give no value. Atoms' charges and spins, lengths and harmonic wavenumbers are r²SCAN's, the last with all but the defect's own atoms held. A free energy adds the ideal gases, those atoms' modes and an O₂'s spin states, less the chosen O's three modes for each O of the film that those atoms include or replace, and no other change in the film's vibrations or edges. To see whether the glass itself had relaxed, each of r²SCAN's forms was undone and relaxed, which can miss a gain. A form one hop away wasn't, and may include one. It's the end of a hop that was recorded, and others may end lower. In, Ga and Zn count as bonded to O, F or N within 2.65, 2.35 and 2.5 Å, and to Cl within 0.35 more. Two anions are bonded within 2.1 Å, or 2.3 with Cl. A metal's count of O leaves out an added O₂. Its bond to O is broken or made if it passes that length by 0.15 Å on both sides. Coordinates are in Å from the middle of the defect's anions, or from the O that has most of a lone hole, as are a form's distances to the chosen site and to other forms. The film's change leaves out any atom that is added or taken out, with its bonds.", "film's_making": "The film is modelled by 7 cubic, periodic and stoichiometric cells of 156 atoms, with no surface and no hydrogen of their own. A learned potential cooled each from a melt, at 10 K/ps from 1,900 to 700 K, at no pressure. 1 more of this film's cells was dropped for beginning to crystallise. r²SCAN relaxed the cells to zero pressure, though a cube keeps a shear stress of about 1 GPa, and aged them: it put a vacancy (neutral, and +2) or a proton at each O, or a hydride beside each metal atom, relaxed, undid that and relaxed again, and kept any form that was over 0.04 eV lower with no O–O or metal–metal bond. A wider search can still find lower ones. A sputtered or ALD film isn't made so, and its structure may differ.", "known_errors": "At 30 sites of ten such defects in three compositions, r²SCAN's search was repeated with up to twice the starts and other random shakes. Of their 55 forms, 51 kept their energy within 0.05 eV. The other four differed by 0.3 to 0.5 eV (20 to 35% of r²SCAN's mean gap), two each way, so a search can miss a lower form. In cells four times as large, relaxed again in r²SCAN at the lower cutoff and with no new search, 55 formation energies moved by 0.13 eV, and 39 levels by 0.12 (root mean squares; both about 9% of that gap). Those of charged added O, of two holes and of two trapped electrons moved by up to 0.5. At the same structures, 16 r²SCAN levels differed in VASP by 0.04 eV, and 47 formation energies by 0.08 (root mean squares; 3 and 6% of that gap). From each method's conduction edge, 27 two-electron levels of added O, and of N, F or Cl in an O's place, lay on average 0.60 eV higher in r²SCAN than in the RPA with G₀W₀'s edge, and 0.42 higher in HSE06 (20 and 14% of G₀W₀'s gap). DD-PBE0's and HISS's differed from the RPA's by 2 and 4% of it (root mean squares).", "lab_check": "No energy or level of this defect in an amorphous film was compared with a measurement, so those and their trends with composition are unchecked. We found no sound measured energy of a peroxide of In, Ga or Zn. In crystals, the enthalpies of making Li₂O₂, SrO₂ and BaO₂ from their metals' oxides and O₂ were compared with measured ones, at 298 K and with r²SCAN's harmonic modes. HSE06's were too high by 0.29 eV for each added O (a root mean square; 49% of their size), which misses our bar of 0.2 eV, DD-PBE0's by 49%, HISS's by 41% and r²SCAN's by 27%. HSE06's changes between metals were off by 17% of the measured changes, within our bar of 50%. HSE06's gap of amorphous InGaZnO₄ is 21% under measured ones, and DD-PBE0's and HISS's are 8 to 9% over.", "cell": {"atoms": "In24 Zn48 O84", "side_Å": 12.48, "film's_density_g/cm³": 6.17}, "site": "cell 5, site 106, an O that was chosen beside its cell's widest void", "cell's_gap_eV": {"r²SCAN": 0.97, "HSE06": 2.05, "DD-PBE0": 2.73, "HISS": 2.95, "HSE06, relaxed": 2.1}, "calculated_static_permittivity_in_the_correction": 14.1, "charges": [{"charge": "0", "starting_structures": "37", "it_is": "a triplet O₂ molecule", "bonds": ["O–O at 1.235 Å"], "its_anions": [{"atom": "O", "its_metals_(and_how_many_O_each_has)": "Zn at 2.44 Å (4 O)", "Bader_charge_e": -0.12, "spin": 0.83}, {"atom": "O", "its_metals_(and_how_many_O_each_has)": "Zn at 2.21 Å (4 O), Zn at 2.38 Å (4 O)", "Bader_charge_e": -0.19, "spin": 0.74}], "from_the_chosen_site_Å": 2.73, "film's_change": {"furthest_move": "O by 1.05 Å", "move_over_0.5_Å": "1 O and 1 Zn", "bonds_broken": "1 Zn–O", "bonds_made": "2 Zn–O"}, "its_own_atoms'_wavenumbers_cm⁻¹": [1362, 296, 226, 210, 154, 125], "formation_energy_eV": {"r²SCAN": 0.84, "HSE06": 1.51, "DD-PBE0": 1.5, "HISS": 1.49, "HSE06, relaxed": 1.42}, "to_add_for_a_free_energy_eV": {"against": "0.2 bar of O₂", "100 °C": 0.66}}, {"charge": "−1", "starting_structures": "15", "it_is": "a superoxide ion", "bonds": ["O–O at 1.308 Å"], "its_anions": [{"atom": "O", "its_metals_(and_how_many_O_each_has)": "Zn at 2.17 Å (4 O), In at 2.24 Å (4 O)", "Bader_charge_e": -0.41, "spin": 0.43}, {"atom": "O", "its_metals_(and_how_many_O_each_has)": "Zn at 2.16 Å (4 O), In at 2.30 Å (5 O)", "Bader_charge_e": -0.38, "spin": 0.45}], "from_the_chosen_site_Å": 4.8, "film's_change": {"furthest_move": "O by 0.34 Å"}, "its_own_atoms'_wavenumbers_cm⁻¹": [1202, 485, 316, 296, 220, 173], "highest_filled_Kohn–Sham_level,_where_it's_over_the_valence_edge_and_lies_at_the_defect,_from_the_conduction_edge_eV": {"r²SCAN": -0.6, "HSE06": -1.76, "DD-PBE0": -2.45, "HSE06, relaxed": -1.69}, "formation_energy_eV": {"r²SCAN": 0.3, "HSE06": 0.53, "DD-PBE0": 0.21, "HISS": -0.15, "HSE06, relaxed": 0.48}, "of_which_the_images'_correction_in_r²SCAN_eV": 0.11, "to_add_for_a_free_energy_eV": {"against": "0.2 bar of O₂", "100 °C": 0.73}}, {"charge": "−2", "starting_structures": "40", "it_is": "a peroxide ion", "bonds": ["O–O at 1.448 Å"], "its_anions": [{"atom": "O", "its_metals_(and_how_many_O_each_has)": "Zn at 2.03 Å (4 O), In at 2.12 Å (4 O)", "Bader_charge_e": -0.68}, {"atom": "O", "its_metals_(and_how_many_O_each_has)": "Zn at 2.06 Å (4 O), Zn at 2.09 Å (3 O), In at 2.24 Å (5 O)", "Bader_charge_e": -0.7}], "from_the_chosen_site_Å": 4.77, "film's_change": {"furthest_move": "Zn by 0.79 Å", "move_over_0.5_Å": "1 Zn", "bonds_broken": "2 Zn–O"}, "atoms_within_3.5_Å_xyz": "O 0.13 0.56 0.43; O -0.13 -0.56 -0.43; Zn 1.20 -0.17 -1.95; Zn -0.68 2.23 -0.40; Zn -1.90 -0.41 -1.53; O 0.49 1.72 -1.98; In 0.25 0.84 2.53; O 2.65 -0.30 -0.54; In -0.08 -2.73 0.12; O -2.45 1.33 -0.85; O 0.46 -2.01 2.08; O -2.44 -0.67 1.49; O -1.14 2.31 1.70; O -1.92 -2.31 -1.09; O 1.19 -2.18 -2.16; O 2.36 0.73 2.46", "its_own_atoms'_wavenumbers_cm⁻¹": [944, 532, 387, 364, 356, 168], "highest_filled_Kohn–Sham_level,_where_it's_over_the_valence_edge_and_lies_at_the_defect,_from_the_conduction_edge_eV": {"r²SCAN": 0.1, "HSE06": -1.05, "DD-PBE0": -1.73, "HISS": -2.02, "HSE06, relaxed": -1.01}, "formation_energy_eV": {"r²SCAN": 0.54, "HSE06": 0.55, "DD-PBE0": -0.07, "HISS": -0.66, "HSE06, relaxed": 0.48}, "of_which_the_images'_correction_in_r²SCAN_eV": 0.43, "to_add_for_a_free_energy_eV": {"against": "0.2 bar of O₂", "100 °C": 0.77}}], "between_the_charges'_forms_in_r²SCAN_Å": {"0 and −1": 5.7, "0 and −2": 5.7, "−1 and −2": 0.1}, "levels_from_the_conduction_edge_eV": {"(0/−2)": {"r²SCAN": -0.15, "HSE06": -0.48, "DD-PBE0": -0.79, "HISS": -1.08, "HSE06, relaxed": -0.47}, "(0/−1)": {"r²SCAN": -0.54, "HSE06": -0.98, "DD-PBE0": -1.29, "HISS": -1.65, "HSE06, relaxed": -0.94}, "(−1/−2)": {"r²SCAN": 0.23, "HSE06": 0.02, "DD-PBE0": -0.28, "HISS": -0.5, "HSE06, relaxed": 0.0}}, "correlation_energy_U,_the_second_electron's_level_less_the_first's_eV": {"r²SCAN": 0.78, "HSE06": 1.0, "DD-PBE0": 1.01, "HISS": 1.15, "HSE06, relaxed": 0.94}, "stablest_of_these_charges_at_the_conduction_edge,_before_any_hop": {"r²SCAN": "−1", "HSE06": "−1", "DD-PBE0": "−2", "HISS": "−2", "HSE06, relaxed": "−2"}, "those_methods_agree_on_it": false, "notes": ["At charge 0, the film doesn't go back once the defect is undone, but in r²SCAN stays 0.15 eV over where it began.", "At charge −2, in r²SCAN, the highest filled level lies over the conduction edge or within 0.3 eV of it, so in a larger cell the band may take its electrons."], "note_on_the_runs": "A run of rough relaxations has up to four, with the time of all and the steps of the longest.", "run_times": ["rough r²SCAN relaxations of a search, in our DFT code, 11 runs (156 to 158 atoms): 45 to 1,948 s each on 8 vCPUs (AMD EPYC, AMD EPYC 9755, Intel Xeon).", "rough r²SCAN relaxations of a search, in our DFT code, 29 runs (156 to 158 atoms): 84 to 1,810 s each on 4 vCPUs (AMD EPYC, Intel Xeon).", "relaxations with a learned potential, and not DFT, 2 runs (158 atoms): 6 to 8 s each on one shared H100.", "r²SCAN relaxation and single point, in our DFT code (158 atoms): 537 s on 16 vCPUs (Intel Xeon).", "single points in HSE06, DD-PBE0, HISS, with the search for lower states, in our DFT code, 3 runs (158 atoms): 49 to 255 s each on one H100.", "HSE06 relaxation and single point, in our DFT code, 3 runs (158 atoms): 19 to 78 s each on one H100.", "r²SCAN force constants by finite differences, in our DFT code, 4 runs (156 to 158 atoms): 226 to 2,899 s each on 8 vCPUs (AMD EPYC, Intel Xeon).", "r²SCAN relaxation and single point, in our DFT code, 3 runs (156 to 158 atoms): 221 to 441 s each on 8 vCPUs (AMD EPYC, Intel Xeon).", "the molecule O₂ in each method, in our DFT code (2 atoms): 65 s on one H200.", "r²SCAN relaxation and single point, in our DFT code (156 atoms): 11 s on one H200.", "single points in HSE06, DD-PBE0, HISS, with the search for lower states, in our DFT code (156 atoms): 35 s on one H200.", "HSE06 relaxation and single point, in our DFT code (156 atoms): 19 s on one H200.", "single points in r²SCAN, HSE06, DD-PBE0, HISS, with the search for lower states, in our DFT code (156 atoms): 94 s on one H200.", "single points in HSE06, with the search for lower states, in our DFT code (156 atoms): 32 s on one H200."]}